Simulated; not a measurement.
{"formula": "LaY2In", "space_group": "Imm2", "property": "plasma frequency and Fermi velocity", "method": {"name": "r²SCAN", "program": "The DFT code and BoltzTraP2 26.3.1", "known_error": "In our tests on 28 metals, its plasma frequencies missed the measured ones by 13% in the median and were mostly too high, most of all in the magnets Fe and FeSn, at 1.7 and 2.6 times the measured."}, "notes": ["BoltzTraP2 interpolated the bands from 308 irreducible k-points. The sums over the Fermi surface are at 300 K, without spin–orbit coupling. The plasma frequency is Drude's, unscreened. All electrons are taken to have one mean free path λ, which isn't calculated. Correlations that make electrons heavier are left out."], "structure": {"cell": {"a": 3.999, "b": 5.325, "c": 11.813}, "sites": [["La", "2a", 0, 0, 0], ["Y", "2a", 0, 0, 0.4385], ["Y", "2b", 0, 0.5, 0.2171], ["In", "2b", 0, 0.5, 0.7315]], "relaxed_in": "r²SCAN", "starting_structure": "a calculated one from the Alexandria database"}, "values": {"plasma_frequency_eV": 2.91, "rms_fermi_velocity_1e5_m_per_s": 3.51, "resistivity_times_mean_free_path_1e-16_ohm_m2": 21.3, "lowest_plasma_frequency_eV": 2.23, "highest_plasma_frequency_eV": 3.58, "resistivity_times_mean_free_path_along_best_axis_1e-16_ohm_m2": 15.1, "resistivity_times_mean_free_path_along_worst_axis_1e-16_ohm_m2": 33.6}, "ground_state": {"method": "r²SCAN", "program": "dft", "energy_above_hull_meV_per_atom": 82, "magnetic_order": "none"}, "notes_on_the_results": {"notes": ["The plasma frequency is 3.58 eV along a, 2.77 along c and 2.23 along b, with a root mean square of 2.91. On their own k-mesh, these sums have 0.83 states per eV and atom at the Fermi level.", "The resistivity times λ is 15.1 × 10⁻¹⁶ Ω m² along a, 22.5 along c and 33.6 along b, with a harmonic mean of 21.3."]}, "run_times": {"this_property": ["r²SCAN single point with band energies, 3 runs (4 atoms, 432 k-points): from 37 s (bands at 308 k-points) to 99 s (bands at 320 k-points) on 4 vCPUs (Intel Xeon), summing to 3.1 min.", "BoltzTraP2, band interpolation and Boltzmann transport, 2 runs (4 atoms, 5 bands): 3 s (110 irreducible k-points) and 4 s (308 irreducible k-points) on 4 vCPUs (AMD EPYC).", "Together these used 13 vCPU-minutes."]}}